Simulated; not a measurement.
{"film": "Al3Ti", "face": "Al₃Ti(110)", "precursor": "Ti(N(CH3)2)3Cp", "co_reactants": ["AlH(CH3)2"], "abbreviations": {"CpH": "cyclopentadiene, C5H6", "Cp": "cyclopentadienyl, C5H5"}, "about": "A calculated cycle of thermal atomic layer deposition (ALD), in growth on one face of the film itself, so it says nothing of nucleation on another material. Its values are calculated, and use a measurement only where they say so. The precursor and the process may never have been tried, and volatility wasn't calculated. * marks an adsorbed species, (g) a gas and (s) a solid. Formulas show which atoms are joined, and no multiple bonds.", "caveat": "In rev-vdW-DF2's tests of this slab with Cl, CO and an adatom, a finer k-mesh than the energies' moved an energy of adsorption by up to 0.03 eV (1.9%), a wider cell (where the site was the same) by 0.007 eV (0.5%), and more held layers by 0.07 eV (4.5%), where the percentages are of those energies' mean size.", "series": ["Thermal ALD on Al₃Ti(110) with AlH(CH3)2, in which the metal's precursor changes", "Thermal ALD on Al₃Ti(110) from Ti(N(CH3)2)3Cp, in which the co-reactant changes", "Thermal ALD from Ti(N(CH3)2)3Cp and AlH(CH3)2, in which the film or its face changes"], "conditions": "Ti(N(CH3)2)3Cp at 10 Pa for 2 s, then AlH(CH3)2 at 100 Pa for 10 s, each followed by 5 s in vacuum. Single AlH(CH3)2 units are in equilibrium with larger molecules, which are taken to land as such units with no barrier.", "method": {"slab": "The slab was cut from the crystal at rev-vdW-DF2's lattice (a = 3.833, c = 8.610 Å), and is 8.1 Å thick, with its lowest 57% of atoms held and Al outermost. In rev-vdW-DF2 it had the lowest surface energy of 23 endings of 9 low-index faces that aren't polar, each in its smallest cell, at chemical potentials midway between those of the film's equilibria with its two neighbouring solids.", "dft": "Plane-wave PAW DFT in our DFT code. Each adsorbed fragment and each step was calculated alone on a slab about 11 to 14 Å wide. Learned potentials proposed poses and paths, and rev-vdW-DF2 gave the structures and the adsorbates' harmonic vibrations. r²SCAN+rVV10, optB88-vdW and RPBE are single points on those. optB88-vdW is close kin to rev-vdW-DF2, so their agreement shows little. RPBE has no dispersion, and can leave a molecule unbound on those structures, which acts as a false barrier to its landing, so its kinetics means little for bulky precursors.", "network": "The steps were listed by rule: the loss of each ligand, the scissions of small fragments, chosen transfers of H and of ligands, and the ways to volatile products. A step outside that list may be faster. A metal complex or silane that any of our cycles doses is taken only in the pose in which it lands, even where a step makes it on the face. Some have a form that is lower by 0.2 to about 2 eV, so such a step can be far too slow. A larger ligand breaks down only by the one or two routes that a rough search with the learned potential PET-MAD found easiest, and takes H in one order. That choice matters: for one Ru precursor, adding other cycles' carbon fragments cut the growth 7 to 600 times, and the precursor's own deposition thousands of times. The co-reactant by itself runs on all this cycle's steps, which depend on the precursor's ligands, so its own deposit, and whether growth counts as self-limited, can differ greatly between cycles on one face.", "rates": "Harmonic transition-state theory, on the adsorbates' own modes less a saddle's lowest, with those under 50 cm⁻¹ raised to that, and ideal gases with their full entropy. There's no tunnelling, and equivalent paths count once. Diffusion and a molecule's landing in its adsorbed state are assumed to have no barrier. An atom joins or leaves a solid, with no barrier, as a bare adatom. On a flat face a lone one usually lies well above the solid, so the last ligand may leave more easily at a real step or island. A metal atom can also do so with one of the face's O, as at a kink, and in a further run with one halogen. Either can give etching, which may or may not be real. Where DFT's layers of a compound film's own elements, or of Al or Zn, gather into islands, atoms also pass straight between those and the solids, which can speed etching as well as growth, though a step's values are a lone adatom's. Other atoms first have to leave theirs.", "simulation": "Our own mean-field rate equations, with 15 sites a nm² and nothing fitted to measurements, ran from the clean face for up to 100 cycles. Residues can go on building up for thousands, so even a growth that isn't marked as still changing may later fall, or stop. By-products never return, one with a metal, Si or B but no C or H leaves no faster than its vapour pressure in that functional allows (where it isn't also a reactant, and the calculated solids and 100 Pa of O2 can make it up; RPBE's is often many powers of ten above the others', and can give false etching), and the face keeps its structure. In a cycle, residues stay on top and block the face, and a solid that their chemical potentials favour is only noted. The precursor was also run by itself, on the steps that all its cycles on this face share, and once more with its metal's carbides, nitrides, oxides and phosphides free to grow and one atomic layer of the film within reach. Any carbon of its own can also become graphite, with no barrier, in a third such run, and in no other. In those three its own O, and its N except on a nitride, are crowded as its other fragments are. No other solid has a surface of its own, so the model can miss the growth of an oxide that ends a real window. The cycles ended sooner only where they repeated exactly, or were very slow to integrate. Any others are marked as still changing if their deposit varied by over 5% plus 0.005 atoms a nm² in the last 30, unless they swing. A swing's mean can depend on the time steps. The metal and each calculated compound of the film's two elements can grow, with no barrier to nucleation or to mixing, though a bare metal atom reaches a compound only through its pure solid, and one atomic layer of the earlier film can react in each cycle, or in the whole of a reactant's run by itself. Many windows rest on that depth. Bare foreign adatoms that are under 1e-20 a site name no solid, unless the face also holds islands of them, or bare carbon chains.", "crowding": "A fragment's binding weakens as in DFT's layers of it, or of one with the same two or more atoms other than H, and steeply beyond the densest, which a small cell can make too sharp for a large ligand. Any other, and NH3, is raised by the layer's spreading pressure times its van der Waals footprint, and if it's volatile by at most its binding. Any attraction in DFT's layers is left out, unless single atoms gather into islands. A gas with a calculated vapour pressure counts as volatile above 1e-4 Pa, a sharp switch that can itself start or stop the growth. Only this cycle's own layers lend their curves, so another cycle on this face may crowd the same fragment differently. A molecule that may lie on top of the layer takes almost no room, so one that evaporates slowly can pile up past a layer. A metal complex's saddle is raised as its reactants are, and any other by the mean of its two sides. There are no hydrogen bonds between unlike species, so NH3 and H2O are hindered too much. In 5678 of our rev-vdW-DF2 calculations of a fragment or a saddle in a layer of another, made after this rule was chosen, the mean rise was 0.52 eV, and 0.80 eV by this rule, whose mean error was 0.50 eV (77% of the rises' mean size). 40% of those layers were of O, CO, Cl or F, and 75% on pure metals. A full layer can jam, since a step's products need their whole size in it, which can give a false lack of growth. Growth can be very sensitive to those sizes: making one residue 7% smaller cut one cycle's a hundredfold, and giving fragments that differ only in H their own sizes, in place of one, moved some onsets by over 200 K, in several functionals alike. The model also assumes that H crowds only H, that bare metal atoms crowd only each other, that a co-reactant's own O, N, halogen, Si, B, Al or Zn species crowd only each other (but for O beside a halide or oxide precursor), and that all the rest crowd each other. In DFT's layers those groups do crowd each other. The assumption stands in for a real layer's defects and for reactions on top of it, so the groups' amounts can add up to more than a real face holds. One further run has a single group. Where a layer was calculated in two cells, and its lone fragment binds more strongly in the wider one than in the narrower, that gain is left out, as is any smaller repulsion."}, "checks_against_measurements": ["This model missed our pass mark against published processes (70% of each outcome right, and temperatures within 50 K, better than guessing their median and 75% in order). So did an earlier version, whose cases guided its changes. It ran at its own doses, on flat faces, and is fitted to no case, but wasn't built blind to any. Growth counted, self-limited or not, at any temperature that the paper tried, unless one foreign solid stayed favoured. The figures are rev-vdW-DF2's. Its new cases are too few for a pass. Of 6 processes that grew the metal, it grew it in 3, but all of those are just old cases with one more dose. In 6 that grew an oxide or a nitride, it grew no metal, but nothing else either. For 7 precursors, its temperatures of decomposition were a mean 219 K from the published ones (42% of the absolute temperature; +162 K with its sign), or 120 K (23%; +40 K) if their carbon can become graphite, against 85 K for guessing their median. Many of the published ones are only upper bounds, and one is disputed. On the old cases, which are no test of the changes, it grew the metal in 19 of the 24 that did (RPBE in 4, and rev-vdW-DF2 in 2 if every adsorbate crowds every other), and wrongly in 3 of the 11 that didn't. It was off by 78 K (16%; +58 K) in 18 lowest reported temperatures of growth, against 47 K for guessing, and by 267 K (50%; +255 K) in 8 of decomposition, or 126 K (24%; +37 K) with graphite, against 86 K. Temperatures outside 50 to 650 °C count as those ends, and without graphite 9 of the 15 precursors didn't decompose below 650 °C. Most of the processes that grew the metal burn the ligands of Ru, Rh or Ir, and none confirms the model's growth from a chloride, or of a silicide or an aluminide.", "Against the tabulated enthalpies of 26 whole reactions of 12 precursors (halides, carbonyls and RuO₄), for each molecule of precursor, the mean absolute error was 1.57 eV (47% of the mean size) in rev-vdW-DF2, 1.59 (47%) in r²SCAN+rVV10, 1.94 (57%) in optB88-vdW and 1.76 (52%) in RPBE. Every one was too far uphill in every method, so the methods' spread doesn't show this error. VASP repeated three of them in all but RPBE, and was a further 0.05 to 0.36 eV uphill (2% to 13% of the error). In rev-vdW-DF2, 93 differences between them of over 0.3 eV (5.1 on average) were 15% off, and 95% had the right sign. So rev-vdW-DF2 missed our pass mark (0.5 eV and 15%). For 3 that burn two precursors' ligands, the mean absolute error was 5.53 eV (8.9% of the mean size) in rev-vdW-DF2, 4.46 (7.1%) in r²SCAN+rVV10, 5.67 (9.1%) in optB88-vdW and 4.88 (7.8%) in RPBE. So rev-vdW-DF2 missed our pass mark (the same).", "Against 15 barriers of small molecules on Ru, Rh, Ir and NiAl, derived from measurements (three are those of functionals that match molecular beams, one of them RPBE), the mean absolute error was 0.41 eV (46% of the mean size) in rev-vdW-DF2, 0.50 (55%) in r²SCAN+rVV10, 0.35 (39%) in optB88-vdW and 0.16 (18%) in RPBE. On average rev-vdW-DF2 put the 7 from the gas 0.56 eV (77%) too low, the 5 splittings on the surface 0.29 eV (31%) too low and the 3 recombinations 0.28 eV (22%) too high. In rev-vdW-DF2, 29 differences between them of over 0.2 eV (0.87 on average) were 58% off, and 86% had the right sign. So rev-vdW-DF2 missed our pass mark (0.2 eV and 25%, with differences under 50% off and 85% right in sign). RPBE met it. Trends between faces are barely tested. No measured case had a halogen, a precursor or a large ligand, or was on Mo or a silicide.", "Against 9 binding energies of H, O and small molecules on Ru, Rh and Ir, derived from measurements, the mean absolute error was 0.33 eV (29% of the mean size) in rev-vdW-DF2, 0.49 (43%) in r²SCAN+rVV10, 0.33 (29%) in optB88-vdW and 0.29 (25%) in RPBE. In rev-vdW-DF2, all of them were too strong. RPBE's error is mostly that of NH₃ and two alkanes, which it binds too weakly or not at all. In rev-vdW-DF2, 7 differences between them of over 0.2 eV (0.61 on average) were 25% off, and 100% had the right sign. So rev-vdW-DF2 missed our pass mark (0.2 eV and 25%, with differences under 50% off and 85% right in sign). Trends between faces are barely tested. No measured case had a halogen, a precursor or a large ligand, or was on Mo or a compound."], "this_network": {"fragments": 90, "steps": {"with a saddle": 132, "with no saddle on their lowest proposed path": 4, "with an estimated top": 3, "dropped, since a fragment of theirs falls apart by itself": 1}, "layers": 17}, "how_steps_are_given": "Each functional's list is the reaction energy and the barrier (electronic, in eV), and log10 of the rate constant per second at 200, 300 and 400 °C. All are for the bare face, and count from reactants that lie apart, so crowding changes them. A rate is the constant times each reactant's coverage, and a landing's is for one site at its dose's pressure. The bonds and the prefactor are rev-vdW-DF2's, and the prefactor goes with the electronic barrier at 300 °C. The lists of fastest steps rank only scissions, chosen transfers and desorption, and not additions or most other reverse steps, which may be faster.", "cycle": {"simulation": "rev-vdW-DF2's at 400 °C", "outcome": "the cycles deposit an excess of the co-reactant's metal, with solid C favoured; the co-reactant by itself, from the clean face, goes on depositing its own metal", "route": "A closed route for one unit of film, which doesn't run at any useful rate. It's pieced together from the commonest steps in any of that simulation's cycles, with a preference for taking up a co-reactant and for ordinary by-products.", "net": {"reaction": "Ti(N(CH3)2)3Cp(g) + 13 AlH(CH3)2(g) → Al3Ti(s) + Al(CH3)2Cp(g) + 9 Al(CH3)3(g) + 3 HCN(g) + 19/2 H2(g)", "electronic energy, and free energy at 200, 300 and 400 °C with each gas at 1 bar, in eV": {"rev-vdW-DF2": [0.51, -4.85, -5.81, -6.78], "r²SCAN+rVV10": [0.38, -4.97, -5.94, -6.91], "optB88-vdW": [0.94, -4.42, -5.38, -6.35], "RPBE": [-0.64, -5.99, -6.96, -7.93]}, "agreement": "The functionals agree on the sign at 300 °C, where they differ by up to 1.58 eV, or 26% of its mean size.", "by_other_methods": {"about": "Enthalpy at 298 K, partly from measurement. The gases and the solid's free atoms are in each method, in Gaussians, with rev-vdW-DF2's vibrations. The atoms condense by their elements' measured enthalpies of sublimation (CRC Handbook, 2000), and a compound forms from its elements in rev-vdW-DF2. It has no spin–orbit coupling, whose lowering of a heavy atom would put deposition further downhill. No rate or simulation uses it. Against the tabulated enthalpies of 12 reductions of gaseous halides and oxides by H₂, the mean absolute error was 0.46 eV (20% of the mean size) in ωB97M-V, 0.55 (23%) in ωB97M(2) and 0.35 (15%) in CCSD(T). So ωB97M-V missed our pass mark (0.5 eV and 15%). On the 26 reactions by which the slabs' methods were checked, the mean absolute error was 0.72 eV (21% of the mean size) in ωB97M-V, 0.85 (25%) in ωB97M(2) and 0.32 (9.4%) in CCSD(T). On the 3 that burn ligands, the mean absolute error was 1.68 eV (2.7% of the mean size) in ωB97M-V, 1.68 (2.7%) in ωB97M(2) and 0.32 (2.1%) in CCSD(T) (on the 1 that gave a value). No scored case had Rh or Ir.", "enthalpy_at_25_°C_eV": {"CCSD(T)": -0.97, "ωB97M-V": -1.24, "ωB97M(2)": -0.86}}}, "doses": [{"dose": "Ti(N(CH3)2)3Cp", "sum": "Ti(N(CH3)2)3Cp(g) → Ti(cyclo[CCHCHCHCH])* + 19/2 H2(g) + 6 C* + 3 N*", "steps": [{"step": "Ti(N(CH3)2)3Cp(g) → Ti(N(CH3)2)3(Cp)*", "rev-vdW-DF2": [-1.11, 0.0, 3.7, 3.7, 3.6], "r²SCAN+rVV10": [-1.19, 0.0, 3.7, 3.7, 3.6], "optB88-vdW": [-1.23, 0.0, 3.7, 3.7, 3.6], "RPBE": [0.56, 0.56, -10.5, -9.2, -8.2]}, {"step": "Ti(N(CH3)2)3(Cp)* → Ti(N(CH3)2)2(Cp)* + N(CH3)2*", "rev-vdW-DF2": [-1.54, 0.58, 5.7, 6.7, 7.5], "r²SCAN+rVV10": [-1.67, 0.39, 7.7, 8.4, 8.9], "optB88-vdW": [-1.45, 0.54, 6.1, 7.1, 7.8], "RPBE": [-1.04, 0.92, 2.1, 3.7, 4.9], "bonds_at_the_saddle": "Ti–N 3.01 Å", "log10_prefactor": 11.8}, {"step": "Ti(N(CH3)2)2(Cp)* → Ti(N(CH3)2)(Cp)* + N(CH3)2*", "rev-vdW-DF2": [-0.46, 0.55, 7.8, 8.8, 9.5], "r²SCAN+rVV10": [-0.41, 0.53, 8.0, 9.0, 9.6], "optB88-vdW": [-0.42, 0.55, 7.8, 8.8, 9.5], "RPBE": [0.41, 9.3, 10.0, 10.5], "bonds_at_the_saddle": "Ti–N 3.85 Å", "log10_prefactor": 13.6}, {"step": "Ti(N(CH3)2)(Cp)* → Ti(Cp)* + N(CH3)2*", "rev-vdW-DF2": [-0.03, 0.88, 4.0, 5.6, 6.8], "r²SCAN+rVV10": [-0.24, 0.81, 4.7, 6.2, 7.2], "optB88-vdW": [-0.03, 0.88, 4.0, 5.6, 6.7], "RPBE": [-0.35, 0.7, 5.9, 7.2, 8.1], "bonds_at_the_saddle": "Ti–N 3.19 Å", "log10_prefactor": 13.3}, {"step": "Ti(Cp)* → Ti(cyclo[CCHCHCHCH])* + H*", "rev-vdW-DF2": [0.64, 1.7, -4.1, -1.2, 0.8], "r²SCAN+rVV10": [0.74, 1.96, -6.8, -3.5, -1.1], "optB88-vdW": [0.63, 1.76, -4.7, -1.8, 0.3], "RPBE": [0.93, 1.9, -6.2, -3.0, -0.7], "bonds_at_the_saddle": "C–H 1.62 Å", "log10_prefactor": 13.7}, {"step": "N(CH3)2* → CH3NCH2* + H*", "times": "3", "rev-vdW-DF2": [0.84, 1.24, 1.4, 3.4, 4.8], "r²SCAN+rVV10": [0.94, 1.33, 0.4, 2.6, 4.1], "optB88-vdW": [0.82, 1.31, 0.6, 2.8, 4.3], "RPBE": [1.16, 1.48, -1.1, 1.3, 3.1], "bonds_at_the_saddle": "C–H 1.60 Å", "log10_prefactor": 14.3}, {"step": "CH3NCH2* → CH3NCH* + H*", "times": "3", "rev-vdW-DF2": [0.15, 0.51, 9.1, 9.9, 10.4], "r²SCAN+rVV10": [0.17, 0.53, 8.8, 9.6, 10.2], "optB88-vdW": [0.19, 0.57, 8.5, 9.3, 9.9], "RPBE": [0.29, 0.61, 8.0, 9.0, 9.6], "bonds_at_the_saddle": "C–H 1.57 Å", "log10_prefactor": 14.3}, {"step": "CH3NCH* → CH3N* + CH*", "times": "3", "rev-vdW-DF2": [-0.99, 0.56, 7.9, 8.9, 9.6], "r²SCAN+rVV10": [-1.11, 0.53, 8.3, 9.2, 9.8], "optB88-vdW": [-1.06, 0.55, 8.0, 9.0, 9.6], "RPBE": [-0.87, 7.0, 8.1, 8.9], "bonds_at_the_saddle": "C–N 1.87 Å", "log10_prefactor": 13.8}, {"step": "CH3N* → CH2N* + H*", "times": "3", "rev-vdW-DF2": [0.53, 1.07, 2.7, 4.5, 5.7], "r²SCAN+rVV10": [0.57, 1.13, 2.1, 3.9, 5.2], "optB88-vdW": [0.59, 1.13, 2.1, 4.0, 5.3], "RPBE": [0.72, 1.25, 0.8, 2.9, 4.4], "bonds_at_the_saddle": "C–H 1.67 Å", "log10_prefactor": 13.9}, {"step": "CH2N* → CH2* + N*", "times": "3", "rev-vdW-DF2": [-0.24, 1.13, 1.9, 3.9, 5.3], "r²SCAN+rVV10": [-0.26, 1.17, 1.6, 3.6, 5.1], "optB88-vdW": [-0.37, 1.11, 2.2, 4.1, 5.5], "RPBE": [-0.16, 1.19, 1.3, 3.4, 4.9], "bonds_at_the_saddle": "C–N 2.00 Å", "log10_prefactor": 13.9}, {"step": "CH2* → CH* + H*", "times": "3", "rev-vdW-DF2": [0.23, 0.62, 7.5, 8.5, 9.2], "r²SCAN+rVV10": [0.24, 0.68, 6.9, 7.9, 8.7], "optB88-vdW": [0.27, 7.2, 8.2, 8.9], "RPBE": [0.42, 0.71, 6.6, 7.7, 8.5], "bonds_at_the_saddle": "C–H 1.67 Å", "log10_prefactor": 14.0}, {"step": "CH* → C* + H*", "times": "6", "rev-vdW-DF2": [0.78, 1.22, 1.5, 3.6, 5.0], "r²SCAN+rVV10": [0.83, 1.34, 0.3, 2.6, 4.2], "optB88-vdW": [0.74, 1.19, 1.8, 3.8, 5.3], "RPBE": [0.88, 1.3, 0.7, 2.9, 4.4], "bonds_at_the_saddle": "C–H 1.82 Å", "log10_prefactor": 14.3}, {"step": "2 H* → H2*", "times": "19/2", "note": "Its top is the highest of several saddles.", "rev-vdW-DF2": [0.25, 0.7, 6.2, 7.6, 8.6], "r²SCAN+rVV10": [0.32, 0.78, 5.4, 7.0, 8.1], "optB88-vdW": [0.21, 0.68, 6.4, 7.8, 8.8], "RPBE": [-0.02, 0.54, 7.9, 9.1, 9.9], "bonds_at_the_saddle": "H–H 0.78 Å", "log10_prefactor": 13.8}, {"step": "H2* → H2(g)", "times": "19/2", "rev-vdW-DF2": [0.05, 0.05, 11.3, 11.2, 11.1], "r²SCAN+rVV10": [0.05, 0.05, 11.3, 11.2, 11.2], "optB88-vdW": [0.06, 0.06, 11.1, 11.1, 11.0], "RPBE": [-0.01, 0.0, 11.9, 11.8, 11.6], "log10_prefactor": 11.7}]}, {"dose": "AlH(CH3)2", "sum": "Ti(cyclo[CCHCHCHCH])* + 13 AlH(CH3)2(g) + 6 C* + 3 N* → Al3Ti(s) + Al(CH3)2Cp(g) + 9 Al(CH3)3(g) + 3 HCN(g)", "steps": [{"step": "Ti(cyclo[CCHCHCHCH])* → Ti* + cyclo[CCHCHCHCH]*", "rev-vdW-DF2": [1.87, 2.01, -7.8, -4.1, -1.4], "r²SCAN+rVV10": [1.96, 2.1, -8.7, -4.8, -2.1], "optB88-vdW": [1.81, 1.95, -7.1, -3.5, -0.9], "RPBE": [1.87, 1.95, -7.1, -3.5, -1.0], "bonds_at_the_saddle": "Ti–C 3.55 Å", "log10_prefactor": 13.6}, {"step": "AlH(CH3)2(g) → AlH(CH3)2*", "times": "13", "rev-vdW-DF2": [-1.48, 0.0, 3.7, 4.8, 4.9], "r²SCAN+rVV10": [-1.7, 0.0, 2.7, 4.1, 4.8], "optB88-vdW": [-1.43, 0.0, 3.6, 4.7, 4.9], "RPBE": [-0.81, 0.0, 4.6, 5.0, 4.9]}, {"step": "AlH(CH3)2* → Al(CH3)2* + H*", "times": "9", "rev-vdW-DF2": [0.01, 0.39, 10.0, 10.6, 11.1], "r²SCAN+rVV10": [0.07, 0.47, 9.0, 9.8, 10.4], "optB88-vdW": [0.02, 0.39, 10.0, 10.6, 11.1], "RPBE": [0.05, 0.39, 10.0, 10.6, 11.1], "bonds_at_the_saddle": "Al–H 2.33 Å", "log10_prefactor": 14.0}, {"step": "AlH(CH3)2* → AlH(CH3)* + CH3*", "times": "4", "note": "Its lowest proposed path had no saddle. Any further barrier is the height of a pose on that path over the lowest one.", "rev-vdW-DF2": [0.04, 0.04, 12.8, 12.9, 13.0], "r²SCAN+rVV10": [0.12, 0.12, 12.8, 12.9, 13.0], "optB88-vdW": [0.02, 0.02, 12.8, 12.9, 13.0], "RPBE": [-0.09, 0.0, 12.8, 12.9, 13.0], "log10_prefactor": 13.3}, {"step": "AlH(CH3)* → Al(CH3)* + H*", "rev-vdW-DF2": [0.03, 0.29, 10.8, 11.3, 11.6], "r²SCAN+rVV10": [0.04, 0.33, 10.4, 11.0, 11.4], "optB88-vdW": [0.08, 0.35, 10.2, 10.8, 11.2], "RPBE": [0.1, 0.38, 9.9, 10.5, 11.0], "bonds_at_the_saddle": "Al–H 2.33 Å", "log10_prefactor": 13.8}, {"step": "AlH(CH3)* → AlH* + CH3*", "times": "3", "rev-vdW-DF2": [0.53, 0.55, 6.9, 7.9, 8.6], "r²SCAN+rVV10": [0.63, 0.63, 6.6, 7.6, 8.4], "optB88-vdW": [0.52, 0.56, 6.8, 7.9, 8.6], "RPBE": [0.55, 0.61, 6.3, 7.4, 8.2], "bonds_at_the_saddle": "Al–C 2.07 Å", "log10_prefactor": 12.8}, {"step": "AlH* → Al* + H*", "times": "3", "rev-vdW-DF2": [0.04, 6.3, 7.5, 8.3], "r²SCAN+rVV10": [0.06, 0.77, 5.0, 6.4, 7.4], "optB88-vdW": [0.07, 0.64, 6.4, 7.5, 8.3], "RPBE": [0.09, 0.63, 6.5, 7.6, 8.4], "bonds_at_the_saddle": "Al–H 2.56 Å", "log10_prefactor": 13.2}, {"step": "cyclo[CCHCHCHCH]* + H* → (Cp)*", "rev-vdW-DF2": [-0.5, 0.51, 8.1, 9.0, 9.6], "r²SCAN+rVV10": [-0.49, 0.51, 8.1, 9.0, 9.6], "optB88-vdW": [-0.48, 0.63, 6.9, 8.0, 8.8], "RPBE": [-0.67, 0.54, 7.8, 8.7, 9.4], "bonds_at_the_saddle": "C–H 1.64 Å", "log10_prefactor": 13.5}, {"step": "Al(CH3)* + (Cp)* → Al(CH3)(Cp)*", "rev-vdW-DF2": [0.05, 0.3, 8.3, 8.9, 9.3], "r²SCAN+rVV10": [0.03, 0.29, 8.5, 9.0, 9.4], "optB88-vdW": [0.06, 0.3, 8.3, 8.9, 9.3], "RPBE": [0.22, 0.44, 6.9, 7.7, 8.3], "bonds_at_the_saddle": "Al–C 2.54 Å", "log10_prefactor": 11.5}, {"step": "C* + H* → CH*", "times": "6", "rev-vdW-DF2": [-0.78, 0.44, 8.9, 9.7, 10.3], "r²SCAN+rVV10": [-0.83, 0.5, 8.3, 9.2, 9.9], "optB88-vdW": [-0.74, 0.45, 8.9, 9.7, 10.3], "RPBE": [-0.88, 0.42, 9.1, 9.9, 10.5], "bonds_at_the_saddle": "C–H 1.82 Å", "log10_prefactor": 13.6}, {"step": "CH* + H* → CH2*", "times": "3", "rev-vdW-DF2": [-0.23, 0.39, 9.4, 10.1, 10.6], "r²SCAN+rVV10": [-0.24, 0.44, 8.8, 9.6, 10.2], "optB88-vdW": [-0.27, 0.38, 9.4, 10.1, 10.6], "RPBE": [-0.42, 0.29, 10.4, 11.0, 11.3], "bonds_at_the_saddle": "C–H 1.67 Å", "log10_prefactor": 13.5}, {"step": "CH2* + H* → CH3*", "times": "3", "rev-vdW-DF2": [-0.15, 0.83, 4.8, 6.3, 7.4], "r²SCAN+rVV10": [-0.12, 0.83, 4.8, 6.3, 7.4], "optB88-vdW": [-0.17, 0.91, 3.9, 5.6, 6.8], "RPBE": [-0.5, 0.79, 5.3, 6.7, 7.7], "bonds_at_the_saddle": "C–H 1.68 Å", "log10_prefactor": 13.6}, {"step": "Al(CH3)(Cp)* + CH3* → Al(CH3)2Cp(g)", "note": "No minimum was found for Al(CH3)2(Cp)*, whose pieces stand for it.", "rev-vdW-DF2": [1.29, 1.29, 4.5, 6.8, 8.3], "r²SCAN+rVV10": [1.32, 1.32, 4.2, 6.5, 8.0], "optB88-vdW": [1.26, 1.26, 4.8, 7.0, 8.5], "RPBE": [0.15, 0.15, 13.0, 13.1, 13.1], "log10_prefactor": 18.1}, {"step": "Al(CH3)2* + CH3* → Al(CH3)3*", "times": "9", "note": "Its lowest proposed path had no saddle. Any further barrier is the height of a pose on that path over the lowest one. In DFT further bonds parted beyond its top.", "rev-vdW-DF2": [0.08, 0.08, 10.3, 10.6, 10.8], "r²SCAN+rVV10": [-0.03, 0.02, 11.2, 11.3, 11.3], "optB88-vdW": [0.13, 0.13, 9.8, 10.1, 10.4], "RPBE": [0.25, 0.25, 8.6, 9.1, 9.5], "log10_prefactor": 11.3}, {"step": "Al(CH3)3* → Al(CH3)3(g)", "times": "9", "rev-vdW-DF2": [0.94, 0.94, 8.8, 10.4, 11.5], "r²SCAN+rVV10": [1.12, 1.12, 6.9, 8.8, 10.1], "optB88-vdW": [0.89, 0.89, 9.4, 10.8, 11.9], "RPBE": [0.05, 0.05, 13.0, 13.1, 13.1], "log10_prefactor": 18.7}, {"step": "CH* + N* → HCN*", "times": "3", "rev-vdW-DF2": [0.64, 1.16, 0.9, 3.1, 4.6], "r²SCAN+rVV10": [0.76, 1.25, 0.0, 2.3, 3.9], "optB88-vdW": [0.71, 1.2, 0.5, 2.7, 4.3], "RPBE": [0.61, 1.04, 2.1, 4.1, 5.4], "bonds_at_the_saddle": "C–N 1.90 Å", "log10_prefactor": 13.3}, {"step": "HCN* → HCN(g)", "times": "3", "rev-vdW-DF2": [1.89, 1.89, -2.5, 0.9, 3.3], "r²SCAN+rVV10": [1.91, 1.91, -2.7, 0.7, 3.1], "optB88-vdW": [1.91, 1.91, -2.8, 0.7, 3.1], "RPBE": [0.96, 0.96, 7.3, 9.0, 10.2], "log10_prefactor": 17.5}, {"step": "Ti* → Ti(s)", "reaction_energy_eV": {"rev-vdW-DF2": -0.8, "r²SCAN+rVV10": -0.58, "optB88-vdW": -0.79, "RPBE": -0.67}}, {"step": "1/3 Ti(s) + Al* → 1/3 Al3Ti(s)", "times": "3", "reaction_energy_eV": {"rev-vdW-DF2": -0.56, "r²SCAN+rVV10": -0.66, "optB88-vdW": -0.54, "RPBE": -0.55}}]}]}, "competing_reactions": {"fastest_steps_of_each_reactant_and_ligand": {"Ti(N(CH3)2)3(Cp)*": [{"step": "Ti(N(CH3)2)3(Cp)* → Ti(N(CH3)2)3Cp(g)", "rev-vdW-DF2": [1.11, 1.11, 9.5, 11.3, 12.6], "r²SCAN+rVV10": [1.19, 1.19, 8.6, 10.5, 11.9], "optB88-vdW": [1.23, 1.23, 8.1, 10.2, 11.6], "RPBE": [-0.56, 0.0, 13.0, 13.1, 13.1], "log10_prefactor": 21.0}, {"step": "Ti(N(CH3)2)3(Cp)* → Ti(N(CH3)2)2(Cp)* + N(CH3)2*", "values": "as above"}, {"step": "Ti(N(CH3)2)3(Cp)* → Ti(cyclo[CCHCHCHCH])(N(CH3)2)3* + H*", "rev-vdW-DF2": [0.02, 1.06, 2.7, 4.4, 5.6], "r²SCAN+rVV10": [0.06, 1.11, 2.2, 4.0, 5.3], "optB88-vdW": [0.03, 1.18, 1.5, 3.4, 4.8], "RPBE": [0.52, 1.76, -4.7, -1.7, 0.4], "bonds_at_the_saddle": "C–H 1.39 Å", "log10_prefactor": 13.7}], "AlH(CH3)2*": [{"step": "AlH(CH3)2* → AlH(CH3)* + CH3*", "values": "as above"}, {"step": "AlH(CH3)2* → Al(CH3)2* + H*", "values": "as above"}, {"step": "AlH(CH3)2* → AlH(CH3)2(g)", "rev-vdW-DF2": [1.48, 1.48, 2.8, 5.4, 7.2], "r²SCAN+rVV10": [1.7, 1.7, 0.5, 3.4, 5.5], "optB88-vdW": [1.43, 1.43, 3.4, 5.8, 7.6], "RPBE": [0.81, 0.81, 10.0, 11.3, 12.2], "log10_prefactor": 18.4}], "N(CH3)2*": [{"step": "N(CH3)2* → CH3NCH2* + H*", "values": "as above"}], "(Cp)*": [{"step": "(Cp)* → cyclo[CCHCHCHCH]* + H*", "rev-vdW-DF2": [0.5, 1.02, 3.6, 5.2, 6.3], "r²SCAN+rVV10": [0.49, 1.0, 3.8, 5.3, 6.4], "optB88-vdW": [0.48, 1.1, 2.7, 4.4, 5.6], "RPBE": [0.67, 1.22, 1.5, 3.4, 4.8], "bonds_at_the_saddle": "C–H 1.64 Å", "log10_prefactor": 14.1}], "CH3*": [{"step": "CH3* → CH2* + H*", "rev-vdW-DF2": [0.15, 0.98, 3.3, 4.8, 5.8], "r²SCAN+rVV10": [0.12, 0.95, 3.6, 5.0, 6.0], "optB88-vdW": [0.17, 1.08, 2.2, 3.9, 5.1], "RPBE": [0.5, 1.29, 0.0, 2.0, 3.5], "bonds_at_the_saddle": "C–H 1.68 Å", "log10_prefactor": 13.3}, {"step": "CH3* → CH3(g)", "rev-vdW-DF2": [1.94, 1.94, -4.3, -0.9, 1.4], "r²SCAN+rVV10": [1.76, 1.76, -2.4, 0.7, 2.8], "optB88-vdW": [1.95, 1.95, -4.4, -1.0, 1.3], "RPBE": [1.61, 1.61, -0.8, 2.0, 3.9], "log10_prefactor": 16.1}]}, "the_precursor_alone": {"about": "One dose and purge of the precursor on the clean face at 400 °C, in rev-vdW-DF2's simulation.", "gases_given_off_less_taken_up_per_nm2": {"H2(g)": 3.1, "Ti(N(CH3)2)3Cp(g)": -0.32, "CH3NCH2(g)": 0.0083}, "left_on_each_nm2": {"N*": 0.95, "CCC*": 0.68, "Al*": 0.28, "Ti(cyclo[CCHCHCHCH])*": 0.24, "C*": 0.17}, "one_of_its_routes": "Ti(N(CH3)2)3Cp(g) → Ti(cyclo[CCHCHCHCH])* + 2 CCC* + 19/2 H2(g) + 3 N*", "steps": [{"step": "Ti(N(CH3)2)3Cp(g) → Ti(N(CH3)2)3(Cp)*", "values": "as above"}, {"step": "Ti(N(CH3)2)3(Cp)* → Ti(N(CH3)2)2(Cp)* + N(CH3)2*", "values": "as above"}, {"step": "Ti(N(CH3)2)2(Cp)* → Ti(N(CH3)2)(Cp)* + N(CH3)2*", "values": "as above"}, {"step": "Ti(N(CH3)2)(Cp)* → Ti(Cp)* + N(CH3)2*", "values": "as above"}, {"step": "Ti(Cp)* → Ti(cyclo[CCHCHCHCH])* + H*", "values": "as above"}, {"step": "N(CH3)2* → CH3NCH2* + H*", "times": "3", "values": "as above"}, {"step": "CH3NCH2* → CH3NCH* + H*", "times": "3", "values": "as above"}, {"step": "CH3NCH* → CH3N* + CH*", "times": "3", "values": "as above"}, {"step": "CH3N* → CH2N* + H*", "times": "3", "values": "as above"}, {"step": "CH2N* → HCN* + H*", "times": "3", "rev-vdW-DF2": [0.63, 1.15, 2.1, 4.0, 5.3], "r²SCAN+rVV10": [0.74, 1.26, 1.0, 3.1, 4.5], "optB88-vdW": [0.61, 1.16, 2.0, 3.9, 5.2], "RPBE": [0.87, 1.36, -0.2, 2.1, 3.7], "bonds_at_the_saddle": "C–H 1.63 Å", "log10_prefactor": 14.1}, {"step": "HCN* → CH* + N*", "times": "3", "rev-vdW-DF2": [-0.64, 0.52, 8.1, 9.0, 9.6], "r²SCAN+rVV10": [-0.76, 0.49, 8.4, 9.2, 9.8], "optB88-vdW": [-0.71, 0.49, 8.4, 9.2, 9.9], "RPBE": [-0.61, 0.43, 9.0, 9.8, 10.3], "bonds_at_the_saddle": "C–N 1.90 Å", "log10_prefactor": 13.6}, {"step": "CH* → C* + H*", "times": "4", "values": "as above"}, {"step": "CH* + C* → CHC*", "times": "2", "rev-vdW-DF2": [-0.39, 0.48, 7.8, 8.7, 9.3], "r²SCAN+rVV10": [-0.35, 0.58, 6.8, 7.9, 8.6], "optB88-vdW": [-0.33, 0.45, 8.2, 9.0, 9.6], "RPBE": [-0.49, 0.41, 8.5, 9.3, 9.9], "bonds_at_the_saddle": "C–C 2.23 Å", "log10_prefactor": 12.9}, {"step": "CHC* → C2* + H*", "times": "2", "rev-vdW-DF2": [0.48, 1.13, 2.6, 4.5, 5.9], "r²SCAN+rVV10": [0.54, 1.21, 1.8, 3.8, 5.3], "optB88-vdW": [0.47, 1.1, 3.0, 4.9, 6.2], "RPBE": [0.53, 1.1, 3.0, 4.8, 6.1], "bonds_at_the_saddle": "C–H 1.83 Å", "log10_prefactor": 14.5}, {"step": "C2* + C* → CCC*", "times": "2", "rev-vdW-DF2": [-1.58, 0.79, 4.4, 5.9, 6.9], "r²SCAN+rVV10": [-1.74, 0.88, 3.5, 5.1, 6.3], "optB88-vdW": [-1.57, 0.78, 4.5, 6.0, 7.0], "RPBE": [-1.68, 0.93, 3.0, 4.7, 5.9], "bonds_at_the_saddle": "C–C 2.04 Å", "log10_prefactor": 12.9}, {"step": "2 H* → H2*", "times": "19/2", "values": "as above"}, {"step": "H2* → H2(g)", "times": "19/2", "values": "as above"}]}, "by_thermodynamics": {"about": "Each reactant's most favourable overall reaction by itself or with the film, whatever its rate, among the calculated solids and this network's gases, by rev-vdW-DF2's free energy at 300 °C.", "Ti(N(CH3)2)3Cp": {"reaction": "10 Al3Ti(s) + Ti(N(CH3)2)3Cp(g) → 3 AlN(s) + 11 TiC(s) + 27 Al(s) + 23/2 H2(g)", "electronic energy, and free energy at 200, 300 and 400 °C with each gas at 1 bar, in eV": {"rev-vdW-DF2": [-9.71, -18.32, -19.54, -20.78], "r²SCAN+rVV10": [-9.84, -18.44, -19.67, -20.91], "optB88-vdW": [-10.56, -19.16, -20.39, -21.63], "RPBE": [-4.53, -13.14, -14.36, -15.6]}, "agreement": "The functionals agree on the sign at 300 °C, where they differ by up to 6.03 eV, or 33% of its mean size."}, "AlH(CH3)2": {"reaction": "2 Al3Ti(s) + AlH(CH3)2(g) → 2 TiC(s) + 7 Al(s) + 7/2 H2(g)", "electronic energy, and free energy at 200, 300 and 400 °C with each gas at 1 bar, in eV": {"rev-vdW-DF2": [-0.32, -1.97, -2.21, -2.44], "r²SCAN+rVV10": [-0.2, -1.85, -2.08, -2.32], "optB88-vdW": [-0.2, -1.85, -2.08, -2.32], "RPBE": [0.67, -0.97, -1.21, -1.44]}, "agreement": "The functionals agree on the sign at 300 °C, where they differ by up to 1.00 eV, or 53% of its mean size."}}, "decomposition_in_the_gas": {"method": "Single points in Gaussian bases in our DFT code, on PBE0-D3(BJ) structures, for the single steps that a search with the learned potential OrbMol-v2 found likeliest. Saddles have transition-state theory's rates, and bonds that break without one a ceiling, from rejoining at every collision. The rates are for 10 Pa of the vapour in 100 Pa of N2, and are forward ones alone, so less is lost where the products rejoin. Surfaces, chains and routes of several steps aren't counted, and can be far faster. Against 5 measured rates of silanes' and aluminium alkyls' eliminations at high pressure, the rates were off by a mean factor of 18.1 in ωB97M-V, 19.8 in PBE0-D3(BJ) and 86.0 in r²SCAN-D4. As free-energy barriers, in ωB97M-V, 8 differences between them of over 0.2 eV (0.68 on average) were 29% off, and 100% had the right sign. So ωB97M-V missed our pass mark (tenfold, with differences under 50% off and 85% right in sign). No transition metal's rate was checked, nor the slowing at low pressure. These rates aren't in the simulation.", "Ti(N(CH3)2)3Cp": {"fastest_at_400_°C": "Ti(N(CH3)2)3Cp → Ti(CH3NCH2)(N(CH3)2)Cp + HN(CH3)2", "log10 of the calculated channels' forward rate per second at 200, 300 and 400 °C": {"ωB97M-V": [-1.6, 0.9, 2.6], "PBE0-D3(BJ)": [-0.1, 2.1, 3.7], "r²SCAN-D4": [-0.2, 2.0, 3.6], "ωB97M(2)": [-1.1, 1.2, 2.9], "CCSD(T)": [-1.4, 1.0, 2.8]}}, "AlH(CH3)2": {"fastest_at_400_°C": "AlH(CH3)2 → AlH(CH3) + CH3", "log10 of a ceiling on the calculated channels' forward rate per second at 200, 300 and 400 °C": {"ωB97M-V": [-20.9, -14.0, -9.5], "PBE0-D3(BJ)": [-19.9, -12.5, -7.8], "r²SCAN-D4": [-18.8, -11.5, -6.9], "ωB97M(2)": [-21.1, -13.9, -9.3], "CCSD(T)": [-20.2, -13.2, -8.7]}, "notes_on_the_results": {"doubts": ["The splitting of Al2H2(CH3)4 or Al3H3(CH3)6 isn't counted as decomposition. In ωB97M-V, under 0.1% of the formula units in 10 Pa are single AlH(CH3)2 at 100 °C, and 99.9% at 400 °C. The total lacks their reactions with each other, and the oligomers' own channels."]}}}}, "simulated_growth": {"about": "Simulated every 25 °C. Growth is the metal's atoms a nm² in the last cycle, and counts from 0.15. It's unlimited, as in chemical vapour deposition, if it's over 30 or if a dose of the precursor by itself still deposits over a quarter as much after 200 to 1,900 s of it, on the shared steps, which lack any traps or routes that this cycle's add. That deposit may then still be changing, by tenfold or more. What one reactant deposits otherwise is named at about that share, and etching is a net loss of the metal. Such rates assume an endless supply of gas. Self-limited growth needn't be saturated, since the cycle may clear the residues that stop a reactant by itself. A window is where growth is self-limited, the metal's share of the deposit is within 9 at.% of the film's, the precursor doesn't go on depositing with its residues, and no foreign solid is named. One is named only if it's favoured at the end of every dose (in unlimited growth, of the precursor's), among the elements and the incomplete set of compounds, nearly all binary, that were calculated. The face also has to hold over one atom a nm² of each of its foreign elements, even if only in whole ligands, so a solid may be favoured within a window too. Of several, the one that gains most for each of its atoms is named, though another may be more stable. All four functionals put every checked deposition from a halide, a carbonyl or RuO4 too far uphill, by about half of its enthalpy's mean size, so a lack of growth, or etching, may be false even where they agree.", "doubt": "The precursor's carbon has no sink in the model's main runs, so any that stays shuts the face, and limits the growth by assumption. A lack of deposition by the precursor alone, or a window's upper end, is therefore no sign that it's stable. In the other limit, if its carbon can also become graphite with no barrier, which may be too easy, the precursor alone still stops up to 650 °C in rev-vdW-DF2. Other residues, or fragments that don't reach bare C, can still shut the face, so that is no sign of stability either.", "rev-vdW-DF2": {"outcomes": {"50 °C": "no growth of Al3Ti, with solid C favoured; the co-reactant by itself, from the clean face, goes on depositing its own metal", "75 to 100 °C": "the cycles deposit an excess of the co-reactant's metal, with solid C favoured; the co-reactant by itself, from the clean face, goes on depositing its own metal", "125 to 350 °C": "the cycles deposit an excess of the co-reactant's metal, with solid AlN favoured; the co-reactant by itself, from the clean face, goes on depositing its own metal", "375 to 650 °C": "the cycles deposit an excess of the co-reactant's metal, with solid C favoured; the co-reactant by itself, from the clean face, goes on depositing its own metal"}, "°C": [100, 150, 200, 250, 300, 350, 400], "Ti in a cycle": [0, 0, 0, 0, 0, 0, 0], "Al in a cycle": [34, 1300, 14000, 100000, 460000, 1100000, 900], "Ti from the precursor alone, with no sink for its carbon": [0, 0, 0, 0, 0, 0.0088, 0], "Ti from the precursor alone, if its residues can form solids, and its carbon graphite, with no barrier": [0, 0, 0, 0, 0, 0.021, 0.018], "atoms from AlH(CH3)2 alone, in one dose after a long exposure of the clean face": [66, 1300, 14000, 100000, 490000, 1200000, 910], "still_changing_in_the_last_cycle": "375 °C", "C left in broken ligands by its first dose": [0.41, 3.6, 4.0, 3.5, 3.5, 4.0, 3.4], "at_50_°C_where_the_cycles_give_no_growth": {"left_on_each_nm2": {"Al(CH3)*": 8.4, "Al*": 6.7, "Ti(Cp)*": 2.5}}}, "r²SCAN+rVV10": {"outcomes": {"50 °C": "no growth of Al3Ti, with solid Al4C3 favoured", "75 °C": "no growth of Al3Ti, with solid C favoured", "100 to 125 °C": "no growth of Al3Ti, with solid C favoured; the co-reactant by itself, from the clean face, goes on depositing its own metal", "150 to 375 °C": "the cycles deposit an excess of the co-reactant's metal, with solid AlN favoured; the co-reactant by itself, from the clean face, goes on depositing its own metal", "400 to 650 °C": "the cycles deposit an excess of the co-reactant's metal, with solid C favoured; the co-reactant by itself, from the clean face, goes on depositing its own metal"}, "°C": [100, 150, 200, 250, 300, 350, 400], "Ti in a cycle": [0, 0, 0, 0, 0, 0, 0], "Al in a cycle": [0.012, 2.2, 33, 2000, 1300, 8600, 27000], "Ti from the precursor alone, with no sink for its carbon": [0, 0, 0, 0, 0, 0, 0.017], "Ti from the precursor alone, if its residues can form solids, and its carbon graphite, with no barrier": [0, 0, 0, 0, 0, 0, 0.029], "atoms from AlH(CH3)2 alone, in one dose after a long exposure of the clean face": [0.19, 5.1, 250, 3000, 1000, 5600, 8000], "still_changing_in_the_last_cycle": "200, 275 to 300 and 400 °C", "C left in broken ligands by its first dose": [0.032, 1.7, 4.5, 5.0, 5.1, 5.3, 5.9], "at_125_°C_where_the_cycles_give_no_growth": {"left_on_each_nm2": {"Al(CH3)*": 8.6, "Al*": 2.9, "Ti(Cp)*": 2.7, "C*": 1.1}}}, "optB88-vdW": {"outcomes": {"50 °C": "the cycles deposit an excess of the co-reactant's metal, with solid Al4C3 favoured; the co-reactant by itself, from the clean face, goes on depositing its own metal", "75 to 100 °C": "the cycles deposit an excess of the co-reactant's metal, with solid C favoured; the co-reactant by itself, from the clean face, goes on depositing its own metal", "125 °C": "the cycles deposit an excess of the co-reactant's metal, with solid Al4C3 favoured; the co-reactant by itself, from the clean face, goes on depositing its own metal", "150 to 375 °C": "the cycles deposit an excess of the co-reactant's metal, with solid AlN favoured; the co-reactant by itself, from the clean face, goes on depositing its own metal", "400 to 650 °C": "the cycles deposit an excess of the co-reactant's metal, with solid C favoured; the co-reactant by itself, from the clean face, goes on depositing its own metal"}, "°C": [100, 150, 200, 250, 300, 350, 400], "Ti in a cycle": [0, 0, 0, 0, 0, 0, 0], "Al in a cycle": [120, 2200, 20000, 100000, 290000, 89000, 18000], "Ti from the precursor alone, with no sink for its carbon": [0, 0, 0, 0, 0, 0.014, 0], "Ti from the precursor alone, if its residues can form solids, and its carbon graphite, with no barrier": [0, 0, 0, 0, 0, 0.03, 0.028], "atoms from AlH(CH3)2 alone, in one dose after a long exposure of the clean face": [120, 2200, 20000, 100000, 280000, 20000, 9400], "still_changing_in_the_last_cycle": "350 to 425 °C", "C left in broken ligands by its first dose": [0.061, 2.7, 5.2, 5.1, 5.3, 7.0, 7.2]}, "RPBE": {"outcomes": {"50 to 75 °C": "the cycles deposit an excess of the co-reactant's metal, with solid Al4C3 favoured; the co-reactant by itself, from the clean face, goes on depositing its own metal", "100 °C": "the cycles deposit an excess of the co-reactant's metal; the co-reactant by itself, from the clean face, goes on depositing its own metal", "125 to 250 °C": "the cycles deposit an excess of the co-reactant's metal, with solid Al4C3 favoured; the co-reactant by itself, from the clean face, goes on depositing its own metal", "275 to 650 °C": "the cycles deposit an excess of the co-reactant's metal, with solid C favoured; the co-reactant by itself, from the clean face, goes on depositing its own metal"}, "°C": [100, 150, 200, 250, 300, 350, 400], "Ti in a cycle": [0, 0, 0, 0, 0, 0, 0], "Al in a cycle": [530, 3100, 11000, 21000, 24000, 24000, 25000], "Ti from the precursor alone, with no sink for its carbon": [0, 0, 0, 0, 0, 0, 0], "Ti from the precursor alone, if its residues can form solids, and its carbon graphite, with no barrier": [0, 0, 0, 0, 0, 0, 0], "atoms from AlH(CH3)2 alone, in one dose after a long exposure of the clean face": [530, 3100, 11000, 21000, 24000, 24000, 25000], "C left in broken ligands by its first dose": [0, 0, 0, 0, 0, 0, 0]}, "rev-vdW-DF2, if every adsorbate crowds every other": {"50 to 75 °C": "the cycles deposit an excess of the co-reactant's metal, with solid Al4C3 favoured; the co-reactant by itself, from the clean face, goes on depositing its own metal", "100 to 125 °C": "the cycles deposit an excess of the co-reactant's metal, with solid C favoured; the co-reactant by itself, from the clean face, goes on depositing its own metal", "150 to 350 °C": "the cycles deposit an excess of the co-reactant's metal, with solid AlN favoured; the co-reactant by itself, from the clean face, goes on depositing its own metal", "375 to 650 °C": "the cycles deposit an excess of the co-reactant's metal, with solid C favoured; the co-reactant by itself, from the clean face, goes on depositing its own metal"}}, "one_simulated_cycle": {"about": "Cycle 100 of rev-vdW-DF2's simulation at 400 °C, on each nm². Only the largest amounts are given.", "doses": [{"dose": "Ti(N(CH3)2)3Cp", "gases_given_off_less_taken_up": {"CH3(g)": 1.2, "Al(CH3)3(g)": 0.034}, "left_after_its_purge": {"Al*": 9.4, "CCC*": 5.3, "Al(CH3)*": 3.1, "N*": 0.14}, "change_in_solids": {"Al(s)": 1.3}}, {"dose": "AlH(CH3)2", "gases_given_off_less_taken_up": {"AlH(CH3)2(g)": -1700, "CH3(g)": 1000, "H2(g)": 840, "Al(CH3)3(g)": 780, "AlH2(CH3)(g)": 5.5, "C2H2(g)": 0.038, "[AlH(CH3)2]2(g)": -0.024}, "left_after_its_purge": {"Al*": 9.4, "CCC*": 5.3, "Al(CH3)*": 4.4, "N*": 0.14}, "change_in_solids": {"Al(s)": 900}}]}, "simulated_window_up_to_400_°C": {"rev-vdW-DF2": "none", "r²SCAN+rVV10": "none", "optB88-vdW": "none", "RPBE": "none", "agreement": "No functional has one.", "rev-vdW-DF2, if every adsorbate crowds every other": "none"}}